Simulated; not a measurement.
{"formula": "La3Nb2N5Se2", "space_group": "I4/mmm", "property": "relaxed structure and formation energy", "method": {"name": "r²SCAN", "program": "dft", "known_error": "On compounds other than oxides and halides in our tests, it missed measured formation enthalpies by 0.06 eV per atom and volumes by 1.6% on average. Its competing phases and elements may have used any of our builds. Put on one zero, their energies agreed within 0.13 meV per atom in nine of ten, but about one magnetic run in fifty ended in another state."}, "notes": ["A learned potential took the relaxation's first steps, and DFT finished it. No distortion of lower symmetry was looked for, except any that an order of spins or orbitals brings, so the crystal may be unstable against one.", "The hull is built from a list of measured and predicted phases of these elements, in the same method. Most of those were relaxed by a learned potential and then loosely by DFT, which in a few left the potential's cell as it was.", "In our tests the cohesive energies of 22 transition metals missed by 0.4 eV per atom on average, and a compound carries its elements' errors in proportion.", "A label such as La1 counts that element's sites, in the structure's order.", "Our list of phases has no other structure of this formula, so none was compared."], "caution": "Some of these results are doubtful; see the notes after them.", "values": {"formation_energy_eV_per_atom": -1.72, "energy_above_hull_meV_per_atom": 0, "cohesive_energy_eV_per_atom": 6.19, "band_gap_eV": 0.1, "gap_is_direct": true, "least_direct_gap_eV": 0.1, "density_g_per_cm3": 6.76, "volume_Å3_per_atom": 16.99, "magnetic_order": "none", "dimensions_of_bonding": 3, "is_polar": false, "nearest_neighbours_Å": {"Nb–N": 1.95, "La–N": 2.68, "Nb–Se": 2.91}, "neighbours": {"La1": "12 N (4 at 2.91 and 8 at 2.97 Å) [LaN₁₂ cuboctahedron]", "La2": "4 N at 2.68 Å and 5 Se (4 at 3.08 and 1 at 3.30 Å)", "Nb": "5 N (1 at 1.95 and 4 at 2.07 Å) and 1 Se at 2.91 Å [NbN₅Se octahedron, uneven bonds, angles 85 to 95°]", "N1": "2 Nb at 1.95 Å (180° apart) and 4 La at 2.91 Å", "N2": "2 Nb at 2.07 Å (169° apart) and 4 La (2 at 2.68 and 2 at 2.97 Å)", "Se": "1 Nb at 2.91 Å and 5 La (4 at 3.08 and 1 at 3.30 Å)"}, "shortest_distances_of_other_pairs_Å": {"La–Nb": 3.49, "La–La": 3.87, "Nb–Nb": 3.9}, "lowest_mixture_of_other_formulas": [{"formula": "La3NSe3", "space_group": "Pnma", "share_of_atoms": 0.389, "formation_energy_eV_per_atom": -2.227, "structure_is_by_analogy": true}, {"formula": "La3Nb2N6", "space_group": "I4/mmm", "share_of_atoms": 0.306, "formation_energy_eV_per_atom": -1.561, "structure_is_from": "the Materials Project"}, {"formula": "Nb3N5", "space_group": "Cmcm", "share_of_atoms": 0.296, "formation_energy_eV_per_atom": -1.075, "structure_is_from": "the Materials Project"}, {"formula": "N2", "space_group": "Pa-3", "share_of_atoms": 0.009, "formation_energy_eV_per_atom": -0.016, "structure_is_from": "the Materials Project"}], "energy_above_that_mixture_meV_per_atom": -58}, "structure": {"cell": {"a": 4.118, "c": 24.051}, "sites": [["La", "2a", 0, 0, 0], ["La", "4e", 0, 0, 0.1608], ["Nb", "4e", 0, 0, 0.419], ["N", "2b", 0, 0, 0.5], ["N", "8g", 0, 0.5, 0.0891], ["Se", "4e", 0, 0, 0.2979]], "relaxed_in": "r²SCAN", "before_relaxation": {"source": "a calculated one from the Alexandria database", "space_group": "I4/mmm", "cell": {"a": 4.144, "c": 24.068}, "sites": [["La", "2a", 0, 0, 0], ["La", "4e", 0, 0, 0.1603], ["Nb", "4e", 0, 0, 0.418], ["N", "2b", 0, 0, 0.5], ["N", "8g", 0, 0.5, 0.0902], ["Se", "4e", 0, 0, 0.2969]]}}, "notes_on_the_results": {"notes": ["With a gap as narrow as this crystal's, r²SCAN can put the wrong valley lowest, as it does in Ge.", "Through its 12 N, La1 shares faces with 6 La and 8 Nb, and corners with 12 La. Through its 4 N and 5 Se, La2 shares faces with 5 La and 4 Nb, edges with 4 La, and corners with 8 La and 1 Nb. Through its 5 N and 1 Se, Nb shares faces with 8 La, and corners with 1 La and 5 Nb (Nb–N–Nb 169 to 180°).", "The formation energy is relative to double hcp La, bcc Nb, N₂ molecules and trigonal Se.", "The relaxed crystal is itself among the listed phases, one from Alexandria.", "No lower state came from starting with parallel spins.", "The band gap is direct, at Γ.", "In r²SCAN, a gap as narrow as this crystal's is often half the real one, or less."]}, "run_times": {"relaxation_and_ground_state": ["The learned potential PET-MAD, first guess at the structure, which DFT may not use (12 atoms): 11 s on 4 vCPUs (AMD EPYC).", "r²SCAN single point, 5 runs (12 atoms): from 9 s (144 k-points, light settings) to 27 s (576 k-points) on 4 vCPUs (AMD EPYC), summing to 77 s.", "r²SCAN relaxation (12 atoms, 100 k-points, 6 steps): 19 s on 4 vCPUs (AMD EPYC).", "r²SCAN relaxation (12 atoms, 243 k-points, 2 steps): 6 s on 16 vCPUs (AMD EPYC).", "r²SCAN single point with band energies (12 atoms, 256 k-points, bands at 106 k-points): 12 s on 16 vCPUs (AMD EPYC).", "r²SCAN single point with band energies, 2 runs (12 atoms, 256 k-points, bands at 3 k-points): 16 s each on 4 vCPUs (AMD EPYC).", "Together these used 14 vCPU-minutes."]}}